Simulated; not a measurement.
{"formula": "V4NiPt5", "space_group": "P4/mmm", "property": "magnetic ground state among collinear orders", "method": {"name": "r²SCAN", "program": "dft", "known_error": "On metals of V to Ni other than oxides and halides in our tests, it told rightly whether a magnet has a net moment or is an antiferromagnet in 82 of 96, made strong magnets' net moments 14% too large on average, and gave moments to 13 of 22 that have no magnetic order. Its competing phases and elements may have used any of our builds. Put on one zero, their energies agreed within 0.13 meV per atom in nine of ten, but about one magnetic run in fifty ended in another state."}, "notes": ["The moments are spins alone, and a site's is that within a sphere whose radius is about 0.4 of its atom's shortest bond.", "A label such as V1 counts that element's sites, in the structure's order.", "The values with spin–orbit coupling rest on a further run, with no atom moved and the spins started along c. All the others leave it out.", "Moments that are too large can reverse the polarisation's sign, as they do in iron.", "In our tests r²SCAN made most magnetic metals' net moments too large, a few by over half. A weak moment can be several times too large, and even a large one may not be real."], "caution": "Some of these results are doubtful; see the notes after them.", "values": {"magnetic_order": "ferrimagnetic", "kind_of_order_is_decided_in_this_method": true, "net_moment_μB_per_formula_unit": 0.78, "magnetisation_T": 0.065, "site_moments_μB": {"V1": [0.9, -0.9], "V2": [0.89, -0.89], "Ni": 0.67, "Pt2": 0.08}, "spin_polarisation_at_fermi_level_percent": -8, "with_spin_orbit": {"sizes_of_spin_moments_μB": {"V": 0.88, "Ni": 0.63}, "net_spin_moment_μB_per_formula_unit": 0.7}, "without_it_on_the_same_k_points": {"sizes_of_spin_moments_μB": {"V": 0.9, "Ni": 0.67}, "net_spin_moment_μB_per_formula_unit": 0.74}, "list_of_orders": [{"order": "the ground state's order (spins opposed in all of the V1–V1 pairs at 2.69 Å, none of the Ni–Ni pairs at 2.69 Å, half of the Ni–V1 pairs at 3.72 Å and all of the V2–V2 pairs at 3.88 Å)", "energy_meV_per_magnetic_atom": -20}, {"order": "spins opposed in all of the V1–V1 pairs at 2.69 Å and none of the V2–V2 pairs at 3.88 Å (no moment on Ni)", "energy_meV_per_magnetic_atom": -15.6}, {"order": "spins opposed in half of the V1–V1 pairs at 2.69 Å, half of the Ni–Ni pairs at 2.69 Å, none of the Ni–V1 pairs at 3.72 Å and none of the V2–V2 pairs at 3.88 Å", "energy_meV_per_magnetic_atom": -10.2}, {"order": "parallel spins (no moment on V)", "energy_meV_per_magnetic_atom": 0}]}, "structure": {"cell": {"a": 2.704, "c": 19.044}, "sites": [["V", "2g", 0, 0, 0.195], ["V", "2g", 0, 0, 0.3982], ["Ni", "1a", 0, 0, 0], ["Pt", "1d", 0.5, 0.5, 0.5], ["Pt", "2h", 0.5, 0.5, 0.0969], ["Pt", "2h", 0.5, 0.5, 0.2966]], "relaxed_in": "r²SCAN", "starting_structure": "a calculated one from the Alexandria database"}, "ground_state": {"method": "r²SCAN", "program": "dft", "energy_above_hull_meV_per_atom": 65}, "notes_on_the_results": {"notes": ["By their coarse meshes of k-points, the list's energies can be several meV off.", "The polarisation is averaged over about 0.1 eV, and is negative since it favours the minority spin.", "Spins are opposed in all of the V1–V1 pairs at 2.70 Å and in all of the V2–V2 pairs at 2.70 Å.", "This is the lowest state found from 11 collinear starts. The list's distances and energies, per V or Ni atom, are from rougher runs with fewer k-points, on the structure relaxed from parallel spins. With the two compared states relaxed and with the full k-points, this state lies 22 meV per V or Ni atom below parallel spins. The list leaves out further states, from −8.3 up."]}}